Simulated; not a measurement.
{"formula": "BaAu2GeS4", "space_group": "I222", "property": "effective masses", "method": {"name": "r²SCAN+rVV10 without spin–orbit coupling or phonons, as the bare bands' conductivity masses, averaged over each edge's carriers at 300 K", "program": "The DFT code and BoltzTraP2 26.3.1", "known_error": "In our tests against HSE06 with spin–orbit coupling, r²SCAN's mean masses were 8% off for the electrons of 12 semiconductors and 13% off for the holes of nine, which were mostly too light."}, "notes": ["A carrier's mass is the harmonic mean over directions.", "The distance to the next band is the least at one k-point, among the states within 0.1 eV of the edge.", "Spin–orbit coupling on its heavy atoms can change the masses markedly.", "Coordinates of k are in the reciprocal axes of the conventional cell."], "caution": "The crystal's structure or ground state is in some doubt; see the notes after the results.", "values": {"electron_mass_mₑ": 0.33, "electron_masses_by_direction_mₑ": {"along a": 0.27, "along b": 0.35, "along c": 0.42}, "electron_density_of_states_mass_mₑ": 0.33, "effective_density_of_conduction_states_at_300_K_per_cm3": 4.8e+18, "conduction_bottom_at": "Γ", "distance_to_the_next_conduction_band_eV": 1.57, "hole_mass_mₑ": 0.51, "hole_masses_by_direction_mₑ": {"along b": 0.32, "along c": 0.48, "along a": 1.6}, "hole_density_of_states_mass_mₑ": 0.62, "effective_density_of_valence_states_at_300_K_per_cm3": 1.2e+19, "valence_top_at": "zone-boundary point k = (0, 0, 1)", "distance_to_the_next_valence_band_eV": 1.18}, "structure": {"cell": {"a": 6.365, "b": 7.697, "c": 8.048}, "sites": [["Ba", "2a", 0, 0, 0], ["Au", "4j", 0, 0.5, 0.1805], ["Ge", "2c", 0, 0, 0.5], ["S", "8k", 0.1976, 0.1696, 0.6636]], "relaxed_in": "r²SCAN+rVV10", "starting_structure": "a calculated one, made by putting other elements into a structure from the Materials Project or the Crystallography Open Database and relaxing it with the learned potential PET-OMat"}, "ground_state": {"method": "r²SCAN+rVV10", "program": "dft", "energy_above_hull_meV_per_atom": 16, "magnetic_order": "none"}, "notes_on_the_results": {"notes": ["The remaining notes are on the crystal's structure and ground state.", "The crystal lies 16 meV per atom above another structure of this formula, one built by analogy with a form of BaAu₂SnS₄, in space group C222_1.", "At its size, the gap in r²SCAN+rVV10 is typically 20 to 40% too narrow, by our tests, and can be under half the real one."]}, "run_times": {"this_property": ["r²SCAN+rVV10 single point with band energies (8 atoms, 45 k-points, bands at 59 k-points): 13 s on 4 vCPUs (AMD EPYC).", "r²SCAN+rVV10 single point with band energies, 5 runs (8 atoms, 45 k-points): from 9 s (bands at 172 k-points) to 24 s (bands at 320 k-points) on 16 vCPUs (AMD EPYC), summing to 75 s.", "BoltzTraP2, band interpolation and Boltzmann transport (8 atoms, 2 bands, 501 irreducible k-points): 20 s on 4 vCPUs (AMD EPYC).", "Together these used 22 vCPU-minutes."]}}